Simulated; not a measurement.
{"formula": "Bi2MgO6", "space_group": "P4_2/mnm", "property": "point defect", "of": {"defect": "Tm on Bi's site"}, "method": {"name": "r²SCAN supercell at one k-point, searched from several starting structures in PBEsol, corrected for its size, and set against HSE06's band edges, with the 4f electrons of Tm held in the core, as many as Tm³⁺ has", "program": "VASP 6.6.1, with our DFT code for the band edges and the permittivity, and pydefect 0.10.1 for the correction", "known_error": "This sort of defect wasn't checked systematically, but donors' levels deeper than 0.1 eV were 0.4 eV from measured ones on average, and anion vacancies' 0.6 eV; any level at which the 4f shell of Tm gains or loses an electron is missing, and so is any charge that needs one; formation energies were 0.5 eV off for Schottky and Frenkel pairs, nearly all in halides, and a like calculation of neutral oxygen vacancies was 0.8 eV off."}, "notes": ["Charges from 0 to −2 were calculated, in a supercell of 72 atoms whose images lie 9.7 Å apart. There, at one mean-value k-point, away from Γ, VASP relaxed nine defect structures with PBEsol, and then, with r²SCAN, the best at each charge that the defect held. A relaxation stops, often at its first step in the second functional, once it is predicted to gain under 4 meV more in the first or 8 meV in the second, and that gain is counted. One that runs out of steps may have up to 50 meV left. The size correction (after Kumagai and Oba) uses a static permittivity of 12.0 to 16.0 by axis, from our DFT code's perturbation theory with r²SCAN. That functional gives this crystal a direct gap of only 0.10 eV, so the permittivity is a rough one, from a coarse k-mesh that avoids the points of high symmetry.", "The 4f electrons of Tm are held in the core, so any band edge, level or trapping that they would bring is left out.", "Only the nearest neighbours are listed, so longer bonds may be left out.", "The values leave out spin–orbit coupling.", "The remaining notes are on the crystal's structure and ground state.", "The ground state's two gaps alone don't show whether spin–orbit coupling has inverted the bands."], "caution": "Some of these results are doubtful; see the notes after them.", "values": {"host_band_gap_eV": 1.04, "stable_charges": [0, -1], "further_charges_may_be_stable": true, "transition_levels": [{"charges": "0/-1", "above_valence_band_eV": null, "below_conduction_band_eV": null}], "formation_energy_with_fermi_level_at_valence_band_top_eV": {"0": null, "-1": 3.95, "-2": 5.22}, "formation_energy_with_fermi_level_in_mid_gap_eV": 3.43, "growth_for_these_energies": {"chemical_potentials_from_elements_at_0_K_eV": {"Tm": -10.19, "Bi": -3.3}, "in_equilibrium_with": ["the phases into which the crystal would decompose, in its place", "solid BiO₂ from the Materials Project", "solid Bi₂Mg₄O₉ from Alexandria", "solid TmBiO₄ (structure by analogy)"]}, "unpaired_electrons_outside_4f_shells": {"-1": 1}}, "structure": {"cell": {"a": 4.843, "c": 9.762}, "sites": [["Bi", "4e", 0, 0, 0.333], ["Mg", "2a", 0, 0, 0], ["O", "4f", 0.3035, 0.3035, 0], ["O", "8j", 0.3075, 0.3075, 0.3344]], "relaxed_in": "r²SCAN", "starting_structure": "a calculated one from the Materials Project"}, "ground_state": {"method": "r²SCAN", "program": "our DFT code", "energy_above_hull_meV_per_atom": 14, "magnetic_order": "none"}, "notes_on_the_results": {"notes": ["Aligned by the mean electrostatic potential, HSE06's valence-band top lies 0.90 eV below r²SCAN's, and its conduction-band bottom 0.11 eV above r²SCAN's, whose gap is 0.03 eV with the supercell's settings. Since its bands meet or nearly do, r²SCAN's edges needn't be the same states as HSE06's, so whatever rests on them is rough. Unless it is said below, a deep level stays put while those edges move, so its depth changes by that edge's shift.", "The level (0/−1) isn't given: a further hole may well be held like the one before it, but this method can't show how deeply. It isn't known whether the defect can turn positive.", "At a charge of −1, with one unpaired electron and 57% of the atoms' spin on four O, it has 6 O at 2.17 to 2.23 Å, where Bi had 6 O at 2.11 Å.", "At a charge of 0 it or the atoms near it can rearrange, but the best such structure that was found misses being stable by 0.64 eV where it comes nearest: it has 6 O at 2.07 to 2.32 Å, where Bi had 6 O at 2.11 Å, and lies 0.3 Å off the site, and one O atom has moved 1.1 Å off its site.", "By these energies the crystal can't form from O₂ at 1000 K and 1 bar (−1.10 eV for O), so, of the growths that its competing phases allow, the one that needs the least of that gas is taken, whether or not it is the best. These energies put the crystal 11 meV per atom above its competing phases of other formulas, which is within the functional's error, so it is taken as level with them, which narrows the chemical potentials' range or fixes them.", "These further numbers aren't settled. By r²SCAN's own states, at 0, −1 and −2, (0/−1) lies 0.53 eV inside the valence band.", "The closed shell at a charge of −2 didn't come out stable, but may be, since in r²SCAN the size correction and the valence-band top's move to HSE06's come to over two thirds of its level's height.", "These numbers aren't settled, and are only for information. With the Fermi level at the valence-band top, the formation energy came out at 3.84 eV or less at a charge of 0. A bound isn't a run's energy, but that of the next charge with a weakly bound carrier added.", "The remaining notes are on the crystal's structure and ground state.", "In r²SCAN, a gap as narrow as this crystal's is often half the real one, or less."]}, "run_times": {"this_property": ["Our DFT code, HSE06 single point (18 atoms, 64 k-points): 32 s on 16 vCPUs (AMD EPYC).", "Our DFT code, r²SCAN single point with band energies (18 atoms, 72 k-points, bands at 4 k-points): 19 s on 4 vCPUs (Intel Xeon).", "Our DFT code, r²SCAN DFPT permittivity and Born charges with their ground state (18 atoms, 75 k-points): 2.5 min on 16 vCPUs (AMD EPYC).", "Our DFT code, r²SCAN DFPT Γ-point phonons with their ground state (18 atoms, 75 k-points): 15 min on 16 vCPUs (AMD EPYC).", "pydefect, finite-size charge corrections, 13 runs: 2 to 4 s each on 4 vCPUs (AMD EPYC), summing to 35 s.", "Its runs, timed or not, include those on the perfect crystal, and any on an element, but not those behind its hull of competing phases."]}}